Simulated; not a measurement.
{"formula": "K3Y2US6", "space_group": "C2/m", "property": "Bader charges", "method": {"name": "r²SCAN+rVV10, with Bader's analysis of the density", "program": "our DFT code", "known_error": "In our tests on over 100 crystals, our DFT code's and VASP's mean charges of an element differed by 0.01 e in the median, and by about 0.3 e at most, in perchlorates, where our DFT code's match a calculation with all the electrons."}, "notes": ["A Bader charge is not an oxidation state: in a salt it's usually smaller, and in an alloy it also counts how the atoms share the space.", "Our own script averages the atoms' charges, and gives any maximum of the density on a bond between two like atoms of a non-metal or metalloid to those atoms.", "The values leave out spin–orbit coupling.", "The remaining notes are on the crystal's structure and ground state.", "A partly filled 5f shell has several states in r²SCAN, and a calculation can end in one that is up to 0.1 eV per atom above the lowest, with another gap and another ranking of the magnetic orders.", "The ground state's moments on uranium are the spins alone, without the orbital moments that spin–orbit coupling brings. The real moments on uranium, and their order, may be quite different, or they may vanish.", "r²SCAN puts the filled 5f levels of uranium too high and the empty ones too low, so the real gap may be much wider than r²SCAN's.", "With spin–orbit coupling a gap in r²SCAN+rVV10 is usually too narrow, so it needn't be nearer the real one than the gap without.", "r²SCAN+rVV10 can choose the wrong magnetic order, or give one to a crystal that really has none."], "caution": "The crystal's structure or ground state is in some doubt; see the notes after the results.", "values": {"mean_charges_e": {"K": 0.8, "Y": 2.02, "U": 1.94, "S": -1.4}, "mean_basin_volumes_Å3": {"K": 20.8, "Y": 14.7, "U": 21.4, "S": 33.3}}, "structure": {"cell": {"a": 7.049, "b": 12.209, "c": 7.646, "beta": 107.9}, "sites": [["K", "2a", 0, 0, 0], ["K", "4g", 0, 0.3339, 0], ["Y", "4h", 0, 0.1667, 0.5], ["U", "2d", 0, 0.5, 0.5], ["S", "4i", 0.2288, 0, 0.7061], ["S", "8j", 0.2387, 0.33, 0.7062]], "relaxed_in": "r²SCAN+rVV10", "starting_structure": "a calculated one from the Alexandria database"}, "ground_state": {"method": "r²SCAN+rVV10", "program": "our DFT code", "energy_above_hull_meV_per_atom": 7, "magnetic_order": "ferromagnetic", "kind_of_order_is_decided_in_this_method": false}, "notes_on_the_results": {"notes": ["The remaining notes are on the crystal's structure and ground state.", "The magnetic order is undecided, since the lowest states are too close to rank with confidence. The spins lie 7.0 Å or more apart and hardly couple, so they would be paramagnetic at all but the lowest temperatures.", "The gap depends on the order: in r²SCAN+rVV10 and on the same k-points, another state, with opposed spins and no net moment, has a gap that is 0.07 eV wider."]}, "run_times": {"this_property": ["Our DFT code, r²SCAN+rVV10 single point with Bader charges (12 atoms, 192 k-points, spin-polarised): 78 s on 16 vCPUs (Intel Xeon)."]}}